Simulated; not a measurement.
{"formula": "Tl2PuS3", "space_group": "P2_1/m", "property": "altermagnetism and spin splitting", "method": {"name": "r²SCAN+rVV10", "program": "dft", "known_error": "Its classing of a given order agreed with a second analysis for all 137 antiferromagnets in our tests, so it is as sure as the calculated order and structure."}, "notes": ["The values leave out spin–orbit coupling.", "The remaining notes are on the crystal's structure and ground state.", "A partly filled 5f shell has several states in r²SCAN, and a calculation can end in one that is up to 0.1 eV per atom above the lowest, with another gap and another ranking of the magnetic orders.", "The moments on plutonium are the spins alone, without the orbital moment, which opposes the spin and is usually as large or larger. The real moments on plutonium, and their order, may be quite different, or they may vanish. With five 5f electrons plutonium's real moment is about 1 μB at most, and with six it is zero, so a larger spin here doesn't mean a larger real moment.", "r²SCAN puts the filled 5f levels of plutonium too high and the empty ones too low, so the real gap may be much wider than r²SCAN's.", "r²SCAN+rVV10 can choose the wrong magnetic order, or give one to a crystal that really has none."], "values": {"is_altermagnet": false, "largest_spin_moment_within_a_sphere_μB": 4.03}, "structure": {"cell": {"a": 7.864, "b": 4.08, "c": 10.28, "beta": 94.48}, "sites": [["Tl", "2e", 0.0628, 0.25, 0.1643], ["Tl", "2e", 0.7579, 0.25, 0.5049], ["Pu", "2e", 0.4197, 0.25, 0.8328], ["S", "2e", 0.1314, 0.25, 0.6903], ["S", "2e", 0.4551, 0.25, 0.3], ["S", "2e", 0.6932, 0.25, 0.0164]], "relaxed_in": "r²SCAN+rVV10", "starting_structure": "a calculated one from the Open Quantum Materials Database"}, "ground_state": {"method": "r²SCAN+rVV10", "program": "dft", "energy_above_hull_meV_per_atom": 25, "magnetic_order": "antiferromagnetic"}, "notes_on_the_results": {"notes": ["In the calculated order, spins are parallel out to 7.08 Å, and opposed in all of the Pu–Pu pairs at 7.34 Å and in all at 7.86 Å. The real crystal's pattern can be another.", "It isn't an altermagnet, since a translation takes one spin's atoms to the other's, which makes the two spins' bands the same at every k-point. None of the orders that were searched is one."]}}